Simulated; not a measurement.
{"material": "amorphous Hf₇₆Si₂₄ oxide", "family": "amorphous high-κ oxides", "design": {"base": "Hf", "second": "Si", "second_percent": 24, "third": null, "third_percent": 0, "fourth": null, "fourth_percent": 0, "nitrogen": 0}, "nominal_atomic_percent": {"Hf": 25.33, "O": 66.67, "Si": 8.0}, "method": "One cell of this glass, which learned potentials quenched from the melt and DFT then relaxed. One cell's values scatter about the glass's. Springs kept the hot anions from pairing. So fast a quench leaves more disorder than a real glass has, and the composition may really crystallise or unmix. VASP then calculated the cells in r²SCAN+rVV10 at one k-point, without spin. A cell counts as relaxed if no force is over 0.15 eV/Å. A learned potential proposes how the ions follow a strain or a field, and directions in which it slides are pinned. That can leave one cell's modulus a fifth too high. The moduli are Voigt's averages, an upper bound. Neighbours are counted within 1.32 times the cation's usual distance to its three nearest anions, and their means are over the cations. The mean bond length averages each kind of bond's median. The formation energy is from the elements' crystals and molecules, whose runs had their own cutoff and k-meshes, with no correction. The electrons' responses are plain r²SCAN's. The spectrum is of independent electrons on a finer mesh, with the empty bands raised by HSE06's shift. Tauc's line is fitted where α is 30,000 to 200,000 per cm, and no gap is given where it ends well below the cells' lowest transitions. The index is at 633 nm, from ε∞ in a finite field, with that spectrum's dispersion.", "check_against_measurements": {"summary": "Against measurements on dense films and bulk glasses of oxides and oxynitrides, this method's mean error, and its root-mean-square error in a change, were: density 1% low and 5% (45 cases); Young's modulus 18% low and 21% (29 cases); index 1% high and 3% (34 cases); dielectric constant κ 3% low and 37% (76 cases); Tauc gap 13% low and 23% (31 cases, and 1 with no value). Over amorphous materials of all sorts, they were 1% high and 2% for 50 bond lengths, and 1% high and 13% for 53 coordination numbers. No formation energy or thermal conductivity was compared.", "properties": {"density": {"bar": "met", "least_change_taken_as_resolved": "12%"}, "Young's modulus": {"bar": "missed, with an error in a change of 21% (23% among films), against a bar of 11% and 64% for predicting no change", "least_change_taken_as_resolved": "26%"}, "refractive index": {"bar": "missed, with an error in a change of 4.1% among films, against a bar of 3.5% and 19% for predicting no change", "least_change_taken_as_resolved": "7%"}, "dielectric constant κ": {"bar": "missed, with an error in a change of 37% (45% among films), against a bar of 15% and 90% for predicting no change", "least_change_taken_as_resolved": "57%"}, "Tauc gap": {"bar": "missed, with an error in a change of 23%, against a bar of 9% and 39% for predicting no change", "least_change_taken_as_resolved": "26%"}, "mean bond length": {"bar": "missed, with an error in a change of 2.7% among films, against a bar of 2% and 22% for predicting no change", "least_change_taken_as_resolved": "4%"}, "mean coordination number": {"bar": "missed, with an error in a change of 13% (15% among films), against a bar of 10% and 69% for predicting no change", "least_change_taken_as_resolved": "17%"}}}, "atoms_in_the_cell": {"Hf": 25, "O": 66, "Si": 8}, "density_g_per_cm3": 7.561, "youngs_modulus_gpa": 115.0, "mean_coordination": 5.97, "mean_bond_length_angstrom": 2.043, "formation_energy_ev_per_atom": -3.472, "bulk_modulus_gpa": 82.274, "shear_modulus_gpa": 45.381, "failures": [], "structure_from_the_learned_potential": {"cubic_cell_side_angstrom": 10.813, "positions_angstrom": {"Hf": [[9.129, 1.066, 2.975], [2.049, 8.02, 7.539], [5.866, 6.511, 4.423], [0.962, 3.509, 9.518], [10.718, 5.243, 6.329], [4.341, 3.542, 4.086], [7.38, 9.825, 8.303], [7.323, 9.66, 1.257], [4.35, 8.236, 9.756], [7.835, 6.097, 1.641], [2.223, 0.184, 9.561], [3.027, 5.546, 1.688], [9.412, 2.187, 6.66], [10.163, 8.929, 0.092], [0.575, 10.023, 4.922], [3.505, 10.79, 6.55], [3.319, 2.421, 1.157], [1.907, 2.538, 6.572], [9.07, 7.815, 5.538], [3.7, 5.191, 7.292], [5.597, 0.632, 3.635], [7.55, 3.938, 4.858], [10.324, 10.024, 7.883], [8.773, 1.663, 10.488], [5.845, 4.006, 10.09]], "O": [[8.915, 4.173, 6.4], [2.218, 9.834, 3.298], [2.354, 2.211, 10.221], [3.951, 7.354, 0.914], [9.386, 6.728, 7.502], [8.913, 2.239, 4.555], [6.239, 8.396, 5.518], [10.326, 6.417, 4.892], [1.256, 6.522, 1.957], [10.36, 0.429, 6.134], [7.697, 6.322, 5.152], [0.227, 10.552, 9.78], [4.732, 1.705, 5.92], [3.441, 6.782, 8.661], [5.928, 8.498, 0.291], [0.28, 2.31, 7.93], [1.271, 4.809, 0.284], [9.658, 5.266, 1.71], [8.588, 8.107, 1.276], [0.321, 0.532, 2.95], [2.365, 0.47, 1.048], [8.526, 9.36, 6.841], [8.48, 2.188, 1.615], [8.811, 0.752, 8.309], [5.187, 2.0, 0.314], [4.099, 1.682, 2.929], [2.095, 0.825, 5.416], [0.134, 8.647, 6.384], [2.569, 8.977, 9.742], [3.142, 3.903, 5.631], [6.253, 2.517, 3.909], [9.719, 9.251, 4.188], [1.661, 10.125, 7.654], [2.686, 3.709, 2.578], [5.545, 1.977, 8.648], [5.926, 10.806, 7.221], [2.402, 3.896, 8.07], [0.373, 3.392, 5.658], [7.199, 4.999, 3.14], [4.049, 4.292, 0.427], [10.206, 6.713, 10.549], [10.422, 2.582, 10.547], [4.115, 7.929, 3.357], [6.751, 5.511, 0.17], [4.399, 10.575, 9.774], [2.447, 8.83, 5.458], [6.375, 7.473, 2.549], [6.112, 8.144, 8.27], [8.876, 9.043, 9.352], [0.052, 5.152, 8.597], [4.607, 6.748, 6.185], [6.903, 0.147, 10.24], [7.252, 2.317, 6.553], [4.03, 8.947, 7.383], [4.432, 10.185, 4.716], [5.263, 9.871, 2.136], [0.771, 9.218, 1.362], [9.097, 10.598, 0.876], [3.013, 1.279, 7.943], [4.413, 5.401, 3.224], [0.402, 8.005, 8.823], [5.251, 4.698, 8.38], [7.564, 3.042, 9.89], [5.687, 4.579, 5.338], [7.435, 10.741, 3.031], [1.75, 6.228, 6.724]], "Si": [[10.296, 6.64, 8.844], [0.175, 5.788, 1.009], [5.477, 0.943, 9.94], [5.046, 8.213, 1.852], [3.367, 9.091, 4.148], [5.912, 1.626, 7.061], [5.34, 8.079, 6.802], [1.4, 10.497, 2.046]]}}, "structure_relaxed_by_dft": {"cubic_cell_side_angstrom": 10.804, "positions_angstrom": {"Hf": [[9.128, 1.028, 2.996], [2.045, 8.014, 7.544], [5.866, 6.498, 4.404], [0.964, 3.51, 9.499], [10.709, 5.249, 6.319], [4.343, 3.533, 4.077], [7.375, 9.822, 8.307], [7.311, 9.631, 1.286], [4.339, 8.24, 9.74], [7.828, 6.093, 1.63], [2.22, 0.187, 9.55], [3.027, 5.538, 1.697], [9.399, 2.181, 6.652], [10.16, 8.92, 0.093], [0.591, 10.02, 4.917], [3.507, 10.769, 6.55], [3.314, 2.417, 1.153], [1.898, 2.531, 6.558], [9.049, 7.834, 5.532], [3.694, 5.182, 7.269], [5.589, 0.641, 3.663], [7.549, 3.946, 4.864], [10.315, 10.027, 7.872], [8.773, 1.645, 10.497], [5.832, 3.995, 10.077]], "O": [[8.912, 4.173, 6.409], [2.23, 9.82, 3.303], [2.339, 2.206, 10.211], [3.938, 7.348, 0.911], [9.378, 6.742, 7.481], [8.903, 2.229, 4.561], [6.256, 8.39, 5.514], [10.314, 6.436, 4.886], [1.256, 6.518, 1.976], [10.372, 0.441, 6.131], [7.696, 6.314, 5.155], [0.221, 10.555, 9.775], [4.738, 1.693, 5.876], [3.449, 6.774, 8.641], [5.909, 8.515, 0.289], [0.288, 2.299, 7.923], [1.287, 4.816, 0.275], [9.649, 5.25, 1.704], [8.579, 8.078, 1.263], [0.337, 0.527, 2.948], [2.379, 0.462, 1.043], [8.525, 9.38, 6.832], [8.485, 2.159, 1.635], [8.801, 0.758, 8.308], [5.174, 1.996, 0.313], [4.102, 1.676, 2.923], [2.099, 0.818, 5.404], [0.134, 8.654, 6.372], [2.548, 8.958, 9.72], [3.139, 3.891, 5.622], [6.251, 2.53, 3.902], [9.691, 9.291, 4.185], [1.669, 10.12, 7.645], [2.683, 3.703, 2.578], [5.535, 1.981, 8.634], [5.907, 10.798, 7.219], [2.403, 3.889, 8.059], [0.364, 3.395, 5.65], [7.177, 5.02, 3.143], [4.049, 4.289, 0.427], [10.216, 6.707, 10.544], [10.4, 2.611, 10.536], [4.115, 7.904, 3.358], [6.751, 5.51, 0.149], [4.389, 10.565, 9.759], [2.443, 8.812, 5.463], [6.376, 7.487, 2.533], [6.111, 8.141, 8.266], [8.867, 9.043, 9.351], [0.043, 5.153, 8.578], [4.607, 6.743, 6.171], [6.898, 0.146, 10.232], [7.246, 2.319, 6.548], [4.033, 8.932, 7.383], [4.433, 10.158, 4.726], [5.235, 9.871, 2.148], [0.788, 9.203, 1.358], [9.085, 10.568, 0.896], [3.022, 1.288, 7.928], [4.427, 5.39, 3.211], [0.383, 8.012, 8.812], [5.243, 4.679, 8.359], [7.54, 3.008, 9.905], [5.676, 4.579, 5.331], [7.409, 10.731, 3.045], [1.752, 6.218, 6.724]], "Si": [[10.272, 6.64, 8.837], [0.182, 5.777, 1.019], [5.474, 0.942, 9.927], [5.027, 8.216, 1.846], [3.37, 9.067, 4.155], [5.902, 1.63, 7.047], [5.347, 8.065, 6.795], [1.416, 10.48, 2.048]]}}, "run_times": ["melt and quench on the learned potential PET-MAD-S 1.6 (with VASP's single points, to correct its pressure), 5 runs (99 to 102 atoms): 3,611 to 7,002 s each on 4 vCPUs (AMD EPYC, Intel Xeon).", "r²SCAN+rVV10 relaxation in VASP, 6 runs (99 to 102 atoms): 273 to 834 s each on 16 vCPUs (AMD EPYC, Intel Xeon).", "r²SCAN response to a field in VASP, 4 runs (99 to 102 atoms): 1,213 to 1,761 s each on 16 vCPUs (AMD EPYC).", "r²SCAN+rVV10 force constants in VASP, 4 runs (99 to 102 atoms): 426 to 990 s each on 16 vCPUs (AMD EPYC, Intel Xeon).", "r²SCAN+rVV10 elastic constants in VASP, 6 runs (99 to 102 atoms): 722 to 1,336 s each on 16 vCPUs (AMD EPYC, Intel Xeon).", "HSE06 levels in VASP, 4 runs (99 to 102 atoms): 149 to 331 s each on 16 vCPUs (AMD EPYC, Intel Xeon).", "r²SCAN optical spectrum in VASP, 4 runs (99 to 102 atoms): 424 to 755 s each on 16 vCPUs (AMD EPYC, Intel Xeon).", "melt and quench on the learned potential PET-MAD-S 1.6 (99 atoms): 7,107 s on 4 vCPUs (AMD EPYC)."]}